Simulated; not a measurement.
{"formula": "La2TiCo16", "space_group": "R3m", "property": "orbital make-up of the electronic states", "method": {"name": "r²SCAN, with Löwdin's projections of the states", "program": "our DFT code", "known_error": "In our tests on 61 crystals, our DFT code and VASP agreed within 0.05 eV on a centre and 1 point on a share nine times in ten, but another choice of orbitals often changes a share by 10 to 60% of itself, and typically moves a centre by 0.1 eV, or by 0.3 for an early metal's d and 0.7 for a metal's p."}, "notes": ["Our DFT code projects the states on free atoms' orbitals, made orthogonal by Löwdin's method, and our own script averages over energy, so counts and shares are approximate.", "A shell's centre is the mean energy of the middle 80% of its filled states, over all its element's atoms, and its marks are the means around their 10% and 90% points. Its count includes its share of the bonds, so a formally empty shell has one too.", "Energies are from the Fermi level, and states are counted down to −12 eV, or −17 for La 5d and Ti 3d. A shell may have gaps between its marks, so its centre is a mean and needn't be a level. Weight in a distant band can pull a mark far out, and the centre too.", "Densities of states are of both spins, and are converged to about 5%, except beside narrow peaks and in dips. Those at the Fermi level are averaged over about 0.1 eV, so beside a steep edge they take in its tail.", "The rest of the states lies in shells that aren't named, such as most elements' outer s, or in no orbital, as between the atoms. Most metals' empty p shells aren't projected on, so their neighbours' counts and shares take in part of that weight.", "The d shell of La is wide enough to take in part of the neighbours' states, so its weight in the filled states and at the Fermi level can be too high.", "The f shell of La is empty in the free atom, so its count is mixed in from other states, and its weight in the filled states and at the Fermi level depends much on the projection.", "The remaining notes are on the crystal's structure and ground state.", "r²SCAN puts the magnetic metals Cr, Fe and Co too low in energy beside many of their compounds, so one that has been made can seem unstable, most of all where that element is among its competing phases.", "r²SCAN can give a metal moments that are too large, or that the real one lacks, and can choose the wrong order."], "values": {"filled_shells": {"La 5d": {"electrons_per_atom": 2.6, "centre_eV": -2.78, "lower_mark_eV": -5.3, "upper_mark_eV": -0.6}, "La 4f": {"electrons_per_atom": 0.2, "centre_eV": -1.9, "lower_mark_eV": -4.1, "upper_mark_eV": -0.3}, "Ti 3d": {"electrons_per_atom": 3.0, "centre_eV": -2.64, "lower_mark_eV": -4.9, "upper_mark_eV": -0.5}, "Co 3d": {"electrons_per_atom": 7.7, "centre_eV": -2.75, "lower_mark_eV": -4.6, "upper_mark_eV": -1.0}}, "states_at_the_fermi_level_per_eV_per_atom": 0.85, "mean_states_per_eV_per_atom_in_ranges_from_the_fermi_level": {"−1.5 to 0 eV": 0.9, "−0.3 to 0 eV": 0.73, "0 to 0.3 eV": 0.98, "0 to 1.5 eV": 1.19}, "shares_at_the_fermi_level_percent": {"Co 3d": 75, "La 5d": 7, "Ti 3d": 5, "La 4f": 1, "the rest": 11}, "states_at_the_fermi_level_per_eV_per_atom_of_its_element": {"La 5d": 0.59, "La 4f": 0.081, "Ti 3d": 0.89, "Co 3d": 0.76}}, "structure": {"cell": {"a": 8.454, "c": 12.324}, "sites": [["La", "3a", 0, 0, 0], ["La", "3a", 0, 0, 0.3001], ["Ti", "3a", 0, 0, 0.5598], ["Co", "3a", 0, 0, 0.7544], ["Co", "9b", 0.1613, 0.8387, 0.8261], ["Co", "9b", 0.1692, 0.8308, 0.4873], ["Co", "9b", 0.1695, 0.8305, 0.1414], ["Co", "18c", 0.0005, 0.2858, 0.6547]], "relaxed_in": "r²SCAN", "starting_structure": "a calculated one from the Materials Project"}, "ground_state": {"method": "r²SCAN", "program": "our DFT code", "energy_above_hull_meV_per_atom": 29, "magnetic_order": "ferrimagnetic"}, "notes_on_the_results": {"notes": ["Within 1.5 eV of the Fermi level the density of states, per eV and atom and averaged over about 0.1 eV, is highest (1.38) at the lower end of that range. Within 1.5 eV of the Fermi level it is lowest (0.70) at −0.20 eV."]}, "run_times": {"this_property": ["Our DFT code, r²SCAN single point with density of states (19 atoms, 6×6×6 k-mesh, 11×11×11 k-mesh for the density of states, spin-polarised): 4.2 min on 16 vCPUs (AMD EPYC)."]}}